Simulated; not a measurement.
{"fragment": "HF", "formula": "HF", "face": "Ni₂Al₃(10-11)", "about": "Part of a network of reactions for the thermal atomic layer deposition of Ni2Al3 on itself. The slab was cut from the crystal at rev-vdW-DF2's lattice (a = 4.023, c = 4.895 Å), and is 8.5 Å thick, with its lowest 56% of atoms held and Al outermost. In rev-vdW-DF2 it had the lowest surface energy of 27 endings of 9 low-index faces that aren't polar, each in its smallest cell, at chemical potentials midway between those of the film's equilibria with its two neighbouring solids. In rev-vdW-DF2's tests of this slab with Cl, CO and an adatom, a finer k-mesh than the energies' moved an energy of adsorption by up to 0.01 eV (0.9%), a wider cell (where the site was the same) by 0.01 eV (0.9%), and more held layers by 0.04 eV (2.9%), where the percentages are of those energies' mean size.", "method": "Plane-wave PAW DFT. rev-vdW-DF2 made the structures and vibrations, from starts that learned potentials proposed, and r²SCAN+rVV10, optB88-vdW and RPBE are single points on those structures. optB88-vdW is close kin to rev-vdW-DF2, so their agreement shows little, and RPBE has no dispersion, so it binds large fragments too weakly. A star marks what is adsorbed. Each fragment is alone in its cell on a clean face, where a film that grows is crowded and rough. Energies are electronic, with no zero-point energy unless they say so. The slab is Al60Ni30, with its lowest 50 atoms held, in a cell of 1.21 nm² by 25 Å, with a dipole correction. Its k-mesh is 2×2 shifted for structures and 3×3 for energies, which are extrapolated from a Gaussian smearing of 0.2 eV. Each energy had a search for lower electronic states. rev-vdW-DF2's also tested for a magnet, and the other methods have spin only where it found one. Free molecules and solids were relaxed in rev-vdW-DF2 too, in cells and meshes of their own, and each method has one cutoff for them and the slab. Atoms count as bonded within 1.22 times the sum of their covalent radii plus 0.1 Å, and hollows of different stacking aren't told apart. Wavenumbers are with the slab held still, so by the reduced mass the stretch of a bond to one of its atoms is too low, by up to about half where that atom is much the lighter.", "search": "The learned potential PET-MAD relaxed 32 starts, which were made by docking it at random sites. It then tried 16 changes to the lowest. Another learned potential relaxed 48 more starts. DFT relaxed 3 of the proposed structures.", "known_errors": ["Against 9 binding energies of H, O and small molecules on Ru, Rh and Ir, derived from measurements, the mean absolute error was 0.33 eV (29% of the mean size) in rev-vdW-DF2, 0.49 (43%) in r²SCAN+rVV10, 0.33 (29%) in optB88-vdW and 0.29 (25%) in RPBE. In rev-vdW-DF2, all of them were too strong. RPBE's error is mostly that of NH₃ and two alkanes, which it binds too weakly or not at all. In rev-vdW-DF2, 7 differences between them of over 0.2 eV (0.61 on average) were 25% off, and 100% had the right sign. So rev-vdW-DF2 missed our pass mark (0.2 eV and 25%, with differences under 50% off and 85% right in sign). Trends between faces are barely tested. No measured case had a halogen, a precursor or a large ligand, or was on Mo or a compound.", "A random 75 early fragments were searched again, about three times as hard and from another seed. In rev-vdW-DF2 that found a state over 0.1 eV lower (3% of a mean formation energy) in 6 of them, by at most 0.8 eV. The larger ones among them had had about 50 to 65 starts on PET-MAD, where later ones have 112."], "first_starts_that_became_something_else_on_PET-MAD": {"F* + H*": 4}, "adsorption_energy_eV": {"reaction": "HF(g) → HF*", "rev-vdW-DF2": -0.38, "r²SCAN+rVV10": -0.45, "optB88-vdW": -0.37, "RPBE": -0.14, "range": "0.31 eV, 93% of their mean size (0.08 eV without RPBE)", "signs": "agree"}, "desorption": {"about": "Whole, by detailed balance with an ideal gas, assuming that every collision sticks with no barrier, on 15 sites a nm². It may react sooner. The adsorbate's atoms vibrate harmonically on a rigid slab, with imaginary modes and those under 50 cm⁻¹ raised to that, which understates the entropy of what is loosely bound.", "°C": [200, 300, 400], "rev-vdW-DF2_zero_point_change_on_adsorbing_eV": 0.01, "free_energy_of_adsorption_at_10_Pa_eV": {"rev-vdW-DF2": [0.6, 0.8, 1.0], "r²SCAN+rVV10": [0.52, 0.72, 0.93], "optB88-vdW": [0.6, 0.8, 1.0], "RPBE": [0.83, 1.03, 1.23]}, "log10_rate_constant_per_s": {"rev-vdW-DF2": [10.6, 11.3, 11.7], "r²SCAN+rVV10": [9.8, 10.6, 11.1], "optB88-vdW": [10.6, 11.3, 11.7], "RPBE": [13.1, 13.3, 13.4], "range": [3.3, 2.7, 2.3], "range_without_RPBE": [0.8, 0.7, 0.6]}}, "in_rev-vdW-DF2": {"bonded": "F to 1 Al", "bonds_to_the_slab_Å": {"F1–Al(s)": [2.14]}, "own_bonds_Å": {"F1–H2": 0.99}, "bader_charge_e": -0.21, "bader_charges_e": {"F1": -0.82, "H2": 0.61}, "work_function_eV": {"clean": 3.87, "with_it": 3.89}, "largest_move_of_a_slab_atom_Å": 0.13, "wavenumbers_cm-1": "95 114 150 203 663 2847", "poses_and_their_eV_above_it_on_the_structures_mesh": [["F to 1 Al", 0.0], ["F to 1 Al", 0.03]], "structure_Å": "F1 0.00 0.00 2.00; H2 0.47 0.82 1.73; Al(s) -0.45 -0.76 0.05"}, "run_times": ["a search for a fragment's poses with the learned potential PET-MAD (92 atoms): 142 s on 16 vCPUs (Intel Xeon).", "relaxations with a learned potential, and not DFT (92 atoms): 3 s on one shared H100.", "rev-vdW-DF2 relaxation of a slab, 4 runs (90 to 92 atoms): 31 to 137 s each on 16 vCPUs (AMD EPYC, Intel Xeon).", "rev-vdW-DF2 single point on a slab, with a search for lower electronic states, 3 runs (90 to 92 atoms): 43 to 650 s each on 16 vCPUs (Intel Xeon).", "r²SCAN+rVV10 single point on a slab, with a search for lower electronic states, 2 runs (90 to 92 atoms): 110 to 135 s each on 16 vCPUs (AMD EPYC).", "optB88-vdW single point on a slab, with a search for lower electronic states, 2 runs (90 to 92 atoms): 32 to 45 s each on 16 vCPUs (AMD EPYC).", "RPBE single point on a slab, with a search for lower electronic states, 2 runs (90 to 92 atoms): 42 to 100 s each on 16 vCPUs (AMD EPYC, Intel Xeon).", "rev-vdW-DF2 force constants of an adsorbate by finite differences in the DFT code (92 atoms): 1,052 s on 16 vCPUs (Intel Xeon)."]}